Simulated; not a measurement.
{"formula": "Pb2TeO5", "space_group": "C2/c", "property": "band gap", "method": {"name": "HSE06, without phonons or spin–orbit coupling, but for the values that name the coupling", "program": "dft", "known_error": "In our tests on 150 semiconductors to which it gave 1 to 4 eV, HSE06 missed the measured gap by 0.3 eV on average, and was up to about 1 eV too narrow in ionic ones."}, "notes": ["HSE06's band edges were sought on its k-mesh, at points where the ground state's bands lie at or near their edges, and where its own levels pointed to a narrower gap. So a place that symmetry doesn't fix is usually taken from those bands, and is only rough.", "The change that spin–orbit coupling makes to the gap is from HSE06 made self-consistent with it.", "In our tests on 16 gaps under 4 eV, HSE06 with the coupling was 0.2 eV narrower than measured on average, and it can be 1 eV narrower in an ionic crystal.", "Coordinates of k are in the reciprocal axes of the conventional cell."], "structure": {"cell": {"a": 13.125, "b": 5.761, "c": 7.564, "beta": 123.87}, "sites": [["Pb", "8f", 0.1587, 0.4907, 0.0026], ["Te", "4a", 0, 0, 0], ["O", "4e", 0, 0.1247, 0.25], ["O", "8f", 0.0553, 0.2978, 0.6282], ["O", "8f", 0.165, 0.1102, 0.1304]], "relaxed_in": "r²SCAN", "starting_structure": "a measured one from the Crystallography Open Database"}, "values": {"band_gap_eV": 3.37, "gap_type": "indirect", "valence_top_at": "near k = (0.23, 0, 0.41)", "conduction_bottom_at": "near k = (1, 0.32, 0)", "least_direct_gap_eV": 3.66, "least_direct_gap_at": "near k = (0.96, 0.29, 0.01)", "band_gap_with_spin_orbit_eV": 3.23, "least_direct_gap_with_spin_orbit_eV": 3.51}, "ground_state": {"method": "r²SCAN", "program": "dft", "energy_above_hull_meV_per_atom": 0, "band_gap_eV": 2.7, "band_gap_with_spin_orbit_eV": 2.57, "magnetic_order": "none"}, "run_times": {"this_property": ["HSE06 single point with band energies, 2 runs (16 atoms): 21 s (3×3×3 k-mesh, bands at 2 k-points) and 36 s (45 k-points, bands at 9 k-points) on 16 vCPUs (AMD EPYC).", "HSE06+SOC single point with band energies (16 atoms, 3×3×3 k-mesh, bands at 2 k-points): 1.8 min on 32 vCPUs (AMD EPYC).", "Together these used 72 vCPU-minutes."]}}